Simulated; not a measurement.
{"formula": "Bi2Ga4O9", "space_group": "Pbam", "property": "the elastic constants, and the bulk, shear and Young's moduli, in HSE06", "method": {"name": "small strains in HSE06, starting from the crystal as relaxed in HSE06", "program": "dft", "run_in": "HSE06", "as_run": ["The DFT code strained the relaxed crystal in HSE06. Its stresses are corrected for a coarse k-mesh by runs of r²SCAN."], "in_general": "The crystal is relaxed in HSE06, with D3 dispersion if its ground state is in HSE06+D3 or has layers, chains or molecules, and strained slightly along each independent direction, in its magnetic order. Each cell's atoms are relaxed on a coarse k-mesh, and r²SCAN's change of stress on a fine one corrects for that, except in magnetic, correlated or nearly gapless insulators. The moduli are Hill's means at 0 K. The DFT code relaxes the crystal and each strained cell's atoms, and gives the stresses. Our own scripts combine them and fit the constants."}, "notes": ["The DFT code strained the relaxed crystal in HSE06. Its stresses are corrected for a coarse k-mesh by runs of r²SCAN."], "values": {"bulk_modulus_in_HSE06_in_GPa": 100, "shear_modulus_in_HSE06_in_GPa": 58, "Young's_modulus_in_HSE06_in_GPa": 145}, "structure": {"cell": {"a": 7.991, "b": 8.323, "c": 5.914}, "sites": [["Bi", "4g", 0.1791, 0.3271, 0], ["Ga", "4e", 0, 0, 0.2587], ["Ga", "4h", 0.1492, 0.662, 0.5], ["O", "2d", 0, 0.5, 0.5], ["O", "4g", 0.1468, 0.0678, 0], ["O", "4h", 0.1328, 0.091, 0.5], ["O", "8i", 0.1298, 0.7922, 0.2439]], "relaxed_in": "HSE06", "starting_structure": "a measured one from the Crystallography Open Database"}, "notes_on_the_results": {"notes": ["Elastic constants in GPa (atoms relaxed under strains of about 1%, x along a and y in the plane of a and b): C₁₁ = 144, C₁₂ = 71.7, C₁₃ = 56.9, C₂₂ = 158, C₂₃ = 67.4, C₃₃ = 220, C₄₄ = 68.5, C₅₅ = 44.4, C₆₆ = 77.0.", "A polycrystal, by Hill's mean: bulk modulus 100 GPa, shear modulus 57.6 GPa, Young's modulus 145 GPa, Poisson's ratio 0.26.", "Held at the hybrid's lattice and not its own, and with its atoms relaxed, r²SCAN gives a bulk modulus of 101 GPa and a shear modulus of 56.9 GPa."]}, "run_times": {"this_calculation": ["r²SCAN relaxation in a fixed cell for the elastic constants, 7 runs (30 atoms, 48 k-points): from 16 s (5 steps) to 33 s (6 steps) on 16 vCPUs, summing to 2.6 min.", "HSE06 relaxation in a fixed cell for the elastic constants, 6 runs (30 atoms, 12 k-points, 3 steps): 21 to 32 s each on 16 vCPUs (AMD EPYC), summing to 2.6 min.", "r²SCAN single point for the elastic constants, 6 runs (30 atoms, 12 k-points): 9 to 10 s each on 4 vCPUs (AMD EPYC), summing to 56 s.", "r²SCAN single point for the elastic constants, 6 runs (30 atoms, 48 k-points): 6 to 8 s each on 16 vCPUs (AMD EPYC), summing to 43 s.", "Together these used 99 vCPU-minutes."]}}